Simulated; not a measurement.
{"formula": "LiVO2(TeO3)", "space_group": "P2_12_12_1", "property": "point defect", "of": {"defect": "Te on V's site"}, "method": {"name": "HSE06 supercell at one k-point, with the atoms held where r²SCAN left them after a search in PBEsol, and corrected for its size", "program": "VASP 6.6.1, with our DFT code for the band gap and the permittivities, and pydefect 0.10.1 for the correction"}, "notes": ["Charges from +1 to −1 were calculated, in a supercell of 64 atoms whose images lie 9.8 Å apart. There, at one mean-value k-point, away from Γ, VASP relaxed eleven defect structures with PBEsol, and then, with r²SCAN, the best at each charge that the defect held. A relaxation stops, often at its first step in the second functional, once it is predicted to gain under 4 meV more in the first or 8 meV in the second, and that gain is counted. One that runs out of steps may have up to 50 meV left. The size correction (after Kumagai and Oba) uses a static permittivity of 11 to 21 by axis.", "VASP then ran HSE06 on three of the defect's structures and on the perfect cell, with the atoms held. Those are the states that were stable in r²SCAN or might become so, and the hybrid hasn't tested any other charge. The valence-band top is the perfect cell's highest level, moved by r²SCAN's step from its k-point to the true top, and the gap of 4.0 eV is HSE06's by our DFT code. These values leave out spin–orbit coupling, which hardly changes the ground state's gap.", "Only the nearest neighbours are listed, so longer bonds may be left out.", "In such a compound of V, HSE06's gap may be too wide as well as too narrow, and the levels' depths err with it.", "The remaining notes are on the crystal's structure and ground state.", "In a chromate or an alkali metal's vanadate, the gap in r²SCAN can be too wide, as four were by 15 to 23% in our tests."], "caution": "Some of these results are doubtful; see the notes after them.", "values": {"host_band_gap_eV": 4.02, "stable_charges": [1, -1], "transition_levels": [{"charges": "+1/-1", "above_valence_band_eV": 2.17, "below_conduction_band_eV": 1.85}]}, "structure": {"cell": {"a": 5.132, "b": 8.331, "c": 9.577}, "sites": [["Li", "4a", 0.037, 0.1195, 0.0262], ["V", "4a", 0.0419, 0.4767, 0.1482], ["Te", "4a", 0.037, 0.1845, 0.6466], ["O", "4a", 0.1589, 0.508, 0.3094], ["O", "4a", 0.1647, 0.0238, 0.5312], ["O", "4a", 0.1843, 0.6758, 0.0811], ["O", "4a", 0.2156, 0.1006, 0.8077], ["O", "4a", 0.2124, 0.3244, 0.0897]], "relaxed_in": "r²SCAN", "starting_structure": "a calculated one from the Materials Project"}, "ground_state": {"method": "r²SCAN", "program": "our DFT code", "energy_above_hull_meV_per_atom": 0, "magnetic_order": "none"}, "notes_on_the_results": {"notes": ["As the Fermi level rises through the gap, the defect's charge goes from +1 to −1. (+1/−1) lies 2.17 eV above the valence-band top and 1.85 eV below the conduction-band bottom. It takes more than one electron at once (negative U), and there the charge 0 lies 0.35 eV higher.", "Counting from the valence-band top, the study from r²SCAN's energies, in the same gap, has (+1/−1) at 2.12 eV.", "At a charge of +1, it has 5 O at 1.81 to 1.99 Å, where V had 5 O at 1.64 to 2.06 Å. At a charge of −1, it has 5 O at 1.85 to 2.15 Å, where V had 5 O at 1.64 to 2.06 Å, and lies 0.4 Å off the site.", "At a charge of −1, HSE06 leaves a force of 0.7 eV/Å, net of any in the perfect cell, on an atom, so that state might gain up to some tenths of an eV by relaxing.", "The remaining notes are on the crystal's structure and ground state.", "Learned potentials relaxed some other structures of this formula and put them higher, and DFT didn't calculate them, so one may still be lower."], "on_the_method": {"known_error": "This sort of defect wasn't checked systematically, but donors' levels deeper than 0.1 eV were 0.3 eV from measured ones on average, and anion vacancies' 0.5 eV."}}, "run_times": {"this_property": ["Our DFT code, r²SCAN single point (32 atoms, 24 k-points): 14 s on 4 vCPUs (Intel Xeon).", "Our DFT code, HSE06 single point (32 atoms, 45 k-points): 3.2 min on 16 vCPUs (Intel Xeon).", "Our DFT code, r²SCAN single point with band energies (32 atoms, 54 k-points, bands at 4 k-points): 7 s on 16 vCPUs (AMD EPYC).", "Our DFT code, r²SCAN DFPT Γ-point phonons, permittivity and Born charges with their ground state (32 atoms, 24 k-points, further k-points of its own for the field's response): 2.3 min on 16 vCPUs (Intel Xeon).", "pydefect, finite-size charge corrections, 12 runs: 2 to 4 s each on 4 vCPUs, summing to 34 s.", "Its runs, timed or not, include those on the perfect crystal, and the semilocal search for the defect's structures."]}}